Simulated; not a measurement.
{"formula": "Ca2Ni2Si", "space_group": "Fdd2", "property": "optical response and colour of a metal", "method": {"name": "r²SCAN", "program": "dft", "known_error": "In our tests on 21 metals, its reflectance near 633 nm missed the measured one by 4 percentage points in the median, but by 19 to 28 in copper, TiN and AuAl₂, and in an earlier test by 38 in VN."}, "notes": ["The spectrum is that of independent particles, without local fields or spin–orbit coupling. The free electrons' damping isn't calculated, but taken as 0.1 eV. The transitions between bands are smeared by 0.1 eV, and their lifetimes, which would smooth peaks and dips, are left out.", "A reflectance is a flat surface's at normal incidence, and the colour is that of its mirror reflection in daylight. They and ε are means over polarisations. The film is free-standing and has that mean ε, and the sunlight is AM1.5G. The sphere is far smaller than the wavelength, and a value for a range is a mean over photon energy.", "The lowest plasmon is taken as the first energy at which ε₁ rises through zero with an ε₂ under 2, or under 5 if that zero is sharp. The strongest peak of energy loss can lie far higher. Over 8 eV ε₁ often grazes zero, so the plasmon can be many eV wide, and another zero could have counted. Its energy hasn't been tested against measurement."], "structure": {"cell": {"a": 9.281, "b": 14.508, "c": 5.521}, "sites": [["Ca", "16b", 0.0827, 0.202, 0], ["Ni", "16b", 0.0944, 0.1278, 0.4909], ["Si", "8a", 0, 0, 0.2862]], "relaxed_in": "r²SCAN", "starting_structure": "a calculated one, made by putting other elements into a structure from the Materials Project or the Crystallography Open Database and relaxing it with the learned potential PET-OMat"}, "values": {"unscreened_plasma_energy_of_free_electrons_eV": 2.24, "least_unscreened_plasma_energy_over_polarisations_eV": 1.41, "polarisation_of_plasmon_and_onset": "along b", "lowest_plasmon_eV": 12.8, "interband_onset_eV": null, "reflectance_percent": {"450 nm": 45, "550 nm": 52, "633 nm": 52, "650 nm": 52}, "permittivity_at_633_nm": {"ε1": -1.9, "ε2": 14}, "interband_ε2": {"0.5 eV": 70, "0.75 eV": 53, "1 eV": 29, "1.25 eV": 21, "1.5 eV": 18, "2 eV": 14, "3 eV": 7.9, "5 eV": 5.0}, "plasmonic_quality_−ε1/ε2_at_633_nm": 0.13, "colour_CIELAB": {"L*": 77, "a*": -2, "b*": 6, "C*": 7}, "sunlight_absorbed_by_an_opaque_piece_percent": 43, "daylight_through_a_10_nm_film_percent": 34, "width_of_hyperbolic_range_eV": 0.0, "absorption_of_a_small_sphere_in_water_um2_per_um3": {"400 to 700 nm": 24, "700 to 1350 nm": 5.7}, "mean_interband_ε2_from_800_to_2500_nm": 37}, "ground_state": {"method": "r²SCAN", "program": "dft", "energy_above_hull_meV_per_atom": 12, "magnetic_order": "none"}, "notes_on_the_results": {"notes": ["The free electrons' plasma energy is 2.24 eV (2.1 along a, 2.9 along b and 1.4 along c). The plasmon is given for light polarised along b, where the crystal conducts best. That polarisation's ε₁ first rises through zero at 0.48 eV, but with an ε₂ of 132 that is too damped to count as a plasmon. The lowest zero that is sharp, or has little loss, is the plasmon at 12.80 eV.", "For light polarised along b, the ε₂ of the transitions between bands is already over 1 at 0.3 eV, the lowest energy that is looked at, so no onset is given. A clear window, in which it stays under 1 just above the plasmon, is looked for only where the plasmon lies under 5 eV.", "At 633 nm, by axis, ε is −2.4 + 17i along a, −6.2 + 12i along b and 3.0 + 14i along c. Depending on the polarisation, it reflects 54% along a, 58% along b and 44% along c, a contrast of 14 points.", "The absorption of a small sphere of it in water has no strong, clear peak between 0.5 and 5 eV, but rises to 74 μm² per μm³ by 5 eV. The sphere's plasmon needs ε₁ near −3.5 and a small ε₂.", "From 0.3 eV, the lowest energy that is looked at, to 4.06 eV, ε₁ is negative for one polarisation and positive for another, and that is the widest of several such stretches. But to count as hyperbolic it has to be larger in size than ε₂ in both, and no such range is 0.05 eV wide. Within that stretch it comes nearest at 1.08 eV, where ε is 1.1 + 27i along a, −42 + 34i along b and 11 + 19i along c."]}, "run_times": {"this_property": ["r²SCAN single point with independent-particle optics (10 atoms, 300 k-points, 150-point k-mesh for the optics, 156 bands, k·p interpolation between the k-points): 2.2 min on 4 vCPUs (AMD EPYC)."]}}